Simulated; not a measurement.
{"material": "amorphous Si₄₄Al₃₃Ca₂₃ oxynitride with 50% N", "family": "silicate glasses and oxynitrides", "design": {"base": "Si", "second": "Al", "second_percent": 33, "third": "Ca", "third_percent": 23, "fourth": null, "fourth_percent": 0, "nitrogen": 50}, "nominal_atomic_percent": {"Al": 14.45, "Ca": 10.07, "N": 28.11, "O": 28.11, "Si": 19.26}, "method": "One cell of this glass, which learned potentials quenched from the melt and DFT then relaxed. One cell's values scatter about the glass's. Springs kept the hot anions from pairing. So fast a quench leaves more disorder than a real glass has, and the composition may really crystallise or unmix. VASP then calculated the cells in r²SCAN+rVV10 at one k-point, without spin. A cell counts as relaxed if no force is over 0.15 eV/Å. A learned potential proposes how the ions follow a strain or a field, and directions in which it slides are pinned. That can leave one cell's modulus a fifth too high. The moduli are Voigt's averages, an upper bound. Neighbours are counted within 1.32 times the cation's usual distance to its three nearest anions, and their means are over the cations. The mean bond length averages each kind of bond's median. The formation energy is from the elements' crystals and molecules, whose runs had their own cutoff and k-meshes, with no correction. The electrons' responses are plain r²SCAN's. The spectrum is of independent electrons on a finer mesh, with the empty bands raised by HSE06's shift. Tauc's line is fitted where α is 30,000 to 200,000 per cm, and no gap is given where it ends well below the cells' lowest transitions. The index is at 633 nm, from ε∞ in a finite field, with that spectrum's dispersion.", "check_against_measurements": {"summary": "Against measurements on dense films and bulk glasses of oxides and oxynitrides, this method's mean error, and its root-mean-square error in a change, were: density 1% low and 5% (45 cases); Young's modulus 18% low and 21% (29 cases); index 1% high and 3% (34 cases); dielectric constant κ 3% low and 37% (76 cases); Tauc gap 13% low and 23% (31 cases, and 1 with no value). Over amorphous materials of all sorts, they were 1% high and 2% for 50 bond lengths, and 1% high and 13% for 53 coordination numbers. No formation energy or thermal conductivity was compared.", "properties": {"density": {"bar": "met", "least_change_taken_as_resolved": "12%"}, "Young's modulus": {"bar": "missed, with an error in a change of 21% (23% among films), against a bar of 11% and 64% for predicting no change", "least_change_taken_as_resolved": "26%"}, "refractive index": {"bar": "missed, with an error in a change of 4.1% among films, against a bar of 3.5% and 19% for predicting no change", "least_change_taken_as_resolved": "7%"}, "dielectric constant κ": {"bar": "missed, with an error in a change of 37% (45% among films), against a bar of 15% and 90% for predicting no change", "least_change_taken_as_resolved": "45%"}, "Tauc gap": {"bar": "missed, with an error in a change of 23%, against a bar of 9% and 39% for predicting no change", "least_change_taken_as_resolved": "26%"}, "mean bond length": {"bar": "missed, with an error in a change of 2.7% among films, against a bar of 2% and 22% for predicting no change", "least_change_taken_as_resolved": "4%"}, "mean coordination number": {"bar": "missed, with an error in a change of 13% (15% among films), against a bar of 10% and 69% for predicting no change", "least_change_taken_as_resolved": "17%"}}}, "atoms_in_the_cell": {"Al": 15, "Ca": 10, "N": 29, "O": 29, "Si": 20}, "density_g_per_cm3": 3.0, "youngs_modulus_gpa": 150.969, "mean_coordination": 4.6, "mean_bond_length_angstrom": 1.979, "formation_energy_ev_per_atom": -2.172, "static_dielectric_constant": 10.26, "refractive_index": 1.871, "tauc_gap_ev": 4.83, "bulk_modulus_gpa": 97.555, "shear_modulus_gpa": 60.773, "electronic_dielectric_constant": 3.411, "hse06_gap_between_levels_at_gamma_ev": 4.254, "failures": [], "structure_from_the_learned_potential": {"cubic_cell_side_angstrom": 10.79, "positions_angstrom": {"Al": [[5.382, 3.373, 0.796], [5.384, 3.926, 5.879], [2.931, 8.441, 8.598], [9.445, 8.679, 5.584], [8.915, 6.52, 10.189], [2.178, 7.236, 2.265], [8.802, 0.171, 6.581], [3.857, 10.147, 6.464], [6.888, 8.237, 4.057], [6.188, 6.322, 1.199], [0.629, 9.962, 8.226], [8.514, 3.969, 1.128], [0.168, 2.876, 2.565], [2.82, 4.322, 2.579], [5.422, 3.942, 8.42]], "Ca": [[1.033, 5.74, 8.014], [9.608, 6.513, 3.045], [3.375, 5.798, 10.512], [1.858, 2.583, 10.655], [7.78, 8.967, 0.887], [4.301, 6.604, 6.662], [8.683, 2.88, 4.876], [0.576, 0.469, 4.558], [4.677, 0.276, 9.493], [8.165, 5.932, 6.559]], "N": [[7.399, 8.147, 5.866], [4.056, 3.685, 7.138], [8.417, 0.271, 9.697], [6.321, 1.82, 0.33], [2.248, 9.767, 7.334], [2.094, 7.261, 6.067], [8.45, 8.526, 3.112], [9.539, 8.366, 10.191], [8.995, 10.493, 4.894], [1.069, 7.053, 0.771], [5.525, 10.025, 0.777], [9.281, 5.656, 8.658], [8.758, 2.842, 9.825], [1.075, 4.308, 1.917], [9.595, 5.412, 0.76], [6.256, 2.185, 8.462], [3.748, 2.974, 1.534], [4.89, 8.925, 7.301], [7.611, 0.306, 2.384], [6.632, 4.511, 1.734], [0.984, 9.862, 0.469], [1.502, 1.36, 2.284], [2.988, 9.807, 4.832], [9.68, 9.583, 7.54], [0.309, 0.965, 8.838], [2.834, 3.059, 4.006], [1.741, 2.164, 6.514], [1.126, 4.844, 5.601], [6.979, 0.007, 6.93]], "O": [[7.385, 6.891, 0.156], [10.22, 10.59, 2.606], [3.55, 9.156, 10.116], [10.504, 1.482, 0.573], [4.405, 1.029, 6.822], [8.498, 3.697, 7.028], [3.359, 8.823, 2.156], [4.111, 0.566, 2.93], [1.069, 6.934, 3.577], [7.31, 8.738, 8.598], [3.207, 6.722, 8.575], [1.342, 4.792, 10.14], [6.381, 6.735, 2.993], [9.211, 3.04, 2.404], [6.343, 2.442, 5.685], [0.032, 3.491, 8.183], [4.857, 7.316, 0.62], [5.431, 9.197, 3.813], [8.006, 5.027, 4.199], [6.081, 5.068, 7.146], [5.141, 4.366, 10.107], [10.096, 6.915, 5.439], [0.4, 9.229, 5.323], [5.357, 4.755, 4.362], [9.906, 1.546, 6.539], [0.179, 2.701, 4.345], [3.128, 1.837, 8.944], [1.107, 8.386, 9.091], [3.352, 5.934, 2.23]], "Si": [[0.462, 8.424, 10.654], [0.325, 2.035, 7.502], [8.771, 9.373, 8.978], [6.582, 9.08, 7.093], [9.228, 4.008, 8.421], [3.24, 2.264, 7.391], [1.54, 3.325, 5.122], [8.726, 10.211, 3.29], [4.354, 8.847, 0.702], [1.879, 8.882, 5.823], [3.988, 9.782, 3.477], [9.796, 1.325, 9.905], [3.093, 1.881, 2.728], [0.496, 0.242, 1.455], [6.345, 0.517, 1.439], [0.52, 5.347, 0.679], [6.122, 1.42, 6.929], [6.607, 5.128, 3.412], [0.94, 6.432, 5.157], [7.348, 1.756, 9.71]]}}, "structure_relaxed_by_dft": {"cubic_cell_side_angstrom": 10.739, "positions_angstrom": {"Al": [[5.342, 3.353, 0.792], [5.385, 3.916, 5.833], [2.953, 8.392, 8.481], [9.312, 8.604, 5.267], [8.867, 6.503, 10.138], [2.19, 7.197, 2.249], [8.781, 0.136, 6.598], [3.818, 10.107, 6.406], [6.829, 8.172, 4.06], [6.118, 6.248, 1.138], [0.631, 9.933, 8.251], [8.468, 3.929, 1.09], [0.15, 2.847, 2.542], [2.807, 4.305, 2.583], [5.424, 3.955, 8.376]], "Ca": [[1.006, 5.756, 7.978], [9.602, 6.354, 3.042], [3.334, 5.741, 10.432], [1.85, 2.55, 10.598], [7.757, 8.857, 0.982], [4.238, 6.513, 6.58], [8.635, 2.808, 4.868], [0.566, 0.502, 4.578], [4.687, 0.264, 9.412], [8.136, 5.917, 6.531]], "N": [[7.336, 8.111, 5.846], [4.06, 3.682, 7.095], [8.367, 0.287, 9.7], [6.253, 1.798, 0.323], [2.199, 9.761, 7.269], [2.042, 7.268, 6.072], [8.518, 8.483, 3.299], [9.488, 8.328, 10.195], [8.923, 10.593, 4.869], [1.089, 7.006, 0.762], [5.512, 9.93, 0.735], [9.257, 5.659, 8.611], [8.712, 2.865, 9.825], [1.058, 4.296, 1.935], [9.541, 5.39, 0.753], [6.241, 2.193, 8.414], [3.719, 2.969, 1.524], [4.818, 8.872, 7.28], [7.561, 0.232, 2.329], [6.6, 4.472, 1.722], [0.989, 9.832, 0.433], [1.519, 1.335, 2.303], [2.94, 9.774, 4.774], [9.66, 9.567, 7.583], [0.341, 1.006, 8.862], [2.841, 3.036, 4.003], [1.743, 2.152, 6.493], [1.163, 4.834, 5.601], [6.94, 10.728, 6.927]], "O": [[7.324, 6.851, 0.127], [10.186, 10.54, 2.608], [3.518, 9.115, 10.017], [10.463, 1.505, 0.624], [4.39, 1.026, 6.789], [8.442, 3.673, 7.014], [3.331, 8.784, 2.115], [4.14, 0.565, 2.887], [1.088, 6.91, 3.561], [7.265, 8.687, 8.583], [3.206, 6.661, 8.509], [1.327, 4.741, 10.088], [6.401, 6.723, 2.928], [9.143, 3.027, 2.404], [6.316, 2.42, 5.627], [0.037, 3.507, 8.14], [4.792, 7.251, 0.577], [5.391, 9.126, 3.783], [7.964, 4.987, 4.195], [6.069, 5.072, 7.099], [5.157, 4.378, 10.066], [10.029, 6.843, 5.374], [0.332, 9.174, 5.216], [5.319, 4.782, 4.335], [9.868, 1.535, 6.559], [0.178, 2.711, 4.329], [3.148, 1.849, 8.916], [1.114, 8.316, 9.039], [3.368, 5.901, 2.24]], "Si": [[0.476, 8.371, 10.603], [0.341, 2.038, 7.501], [8.724, 9.334, 8.974], [6.523, 9.024, 7.088], [9.19, 4.011, 8.391], [3.239, 2.268, 7.357], [1.548, 3.316, 5.11], [8.693, 10.219, 3.293], [4.317, 8.787, 0.646], [1.804, 8.875, 5.777], [3.958, 9.735, 3.436], [9.75, 1.338, 9.9], [3.1, 1.877, 2.725], [0.516, 0.237, 1.463], [6.29, 0.487, 1.405], [0.513, 5.311, 0.676], [6.108, 1.414, 6.892], [6.582, 5.107, 3.378], [0.936, 6.408, 5.137], [7.31, 1.759, 9.675]]}}, "run_times": ["melt and quench on the learned potential PET-MAD-S 1.6 (with VASP's single points, to correct its pressure), 6 runs (100 to 103 atoms): 3,929 to 4,127 s each on 4 vCPUs (Intel Xeon).", "r²SCAN+rVV10 relaxation in VASP, 6 runs (100 to 103 atoms): 250 to 612 s each on 16 vCPUs (AMD EPYC, Intel Xeon).", "r²SCAN response to a field in VASP, 4 runs (100 to 103 atoms): 669 to 909 s each on 16 vCPUs (Intel Xeon).", "r²SCAN+rVV10 force constants in VASP, 4 runs (100 to 103 atoms): 383 to 806 s each on 16 vCPUs (AMD EPYC, Intel Xeon).", "r²SCAN+rVV10 elastic constants in VASP, 6 runs (100 to 103 atoms): 659 to 1,356 s each on 16 vCPUs (AMD EPYC, Intel Xeon).", "HSE06 levels in VASP, 4 runs (100 to 103 atoms): 157 to 243 s each on 16 vCPUs (AMD EPYC).", "r²SCAN optical spectrum in VASP, 4 runs (100 to 103 atoms): 389 to 1,076 s each on 16 vCPUs (AMD EPYC, Intel Xeon)."]}